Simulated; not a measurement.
{"formula": "C2H4N8O2Rb2", "space_group": "P2_1/c", "property": "Seebeck coefficient against doping and temperature", "of": {"carriers": "electrons"}, "method": {"name": "Boltzmann equation at a constant relaxation time, on HSE06's bands with spin–orbit coupling, as our own script fitted them to its levels and r²SCAN's", "program": "The DFT code and BoltzTraP2 26.3.1", "known_error": "In our only tests with gaps over 1 eV in r²SCAN, on three oxides and TiCoSb, whose gaps reach 2.2 eV, it fell short of all 14 measured coefficients, typically by a third. Our checks add no k-points between the lines that a note describes, so a value can occasionally be off by several times what they show, above all where many bands cross near an edge, as in a supercell."}, "notes": ["Each mass is that of one parabolic band with as many electrons and the same conductivity or Seebeck coefficient.", "While one sign of carrier conducts, the coefficient depends on how the relaxation time changes with energy, and not on its length. The second set of values has scattering in proportion to the density of states, which in doped crystals missed measurements by more, nearly always falling short, and sometimes had the wrong sign.", "The highest power factor is sought among the dopings of 10¹⁷ to 10²¹ per cm³ that give the coefficient the carriers' own sign, and leave the Fermi level within 0.5 eV of the gap.", "Doping only moves the Fermi level in the static crystal's bands, which is crude at 10²¹ per cm³. Phonon drag and polarons are left out, and whether the crystal can be so doped or so heated isn't calculated.", "The remaining notes are on the crystal's structure and ground state.", "The gap in r²SCAN+rVV10 is typically 20 to 30% too narrow, by our tests."], "caution": "Some of these results are doubtful; see the notes after them.", "structure": {"cell": {"a": 4.022, "b": 11.275, "c": 9.84, "beta": 92.63}, "sites": [["Rb", "4e", 0.2357, 0.0962, 0.1706], ["C", "4e", 0.0856, 0.5559, 0.994], ["O", "4e", 0.2731, 0.0903, 0.8703], ["N", "4e", 0.1039, 0.617, 0.8778], ["N", "4e", 0.2467, 0.6115, 0.0976], ["N", "4e", 0.2832, 0.7131, 0.9114], ["N", "4e", 0.3665, 0.7096, 0.042], ["H", "4e", 0.1515, 0.1059, 0.7832], ["H", "4e", 0.405, 0.1626, 0.8886]], "relaxed_in": "r²SCAN+rVV10", "starting_structure": "a calculated one from the Materials Cloud three-dimensional crystals database, as copied in the data set Massive Atomic Diversity"}, "values": {"net_doping_per_cm3": [1e+18, 1e+19, 1e+20, 1e+21], "seebeck_coefficient_microvolt_per_K": {"300 K": [-687, -489, -293, -106], "600 K": [-740, -542, -343, -142], "900 K": [-759, -560, -361, -157]}, "seebeck_coefficient_with_scattering_by_density_of_states_microvolt_per_K": {"300 K": [-647, -449, -256, -107], "600 K": [-734, -536, -338, -147], "900 K": [-759, -560, -362, -160]}, "seebeck_coefficient_by_axis_microvolt_per_K": {"best conducting": {"300 K": [-706, -507, -310, -120], "600 K": [-752, -554, -355, -151], "900 K": [-766, -568, -369, -163]}, "second": {"300 K": [-629, -430, null, null], "600 K": [null, null, null, null], "900 K": [null, null, null, null]}, "third": {"300 K": [-642, -444, -245, -39], "600 K": [-685, -486, -287, -78], "900 K": [-713, -514, -315, -111]}}, "conductivity_over_relaxation_time_1e18_per_ohm_m_s": {"300 K": [0.0051, 0.051, 0.5, 4.1], "600 K": [0.0038, 0.038, 0.37, 3.3], "900 K": [0.003, 0.03, 0.3, 2.7]}, "conductivity_over_relaxation_time_by_axis_1e18_per_ohm_m_s": {"best conducting": {"300 K": [0.011, 0.11, 1.1, 10], "600 K": [0.0096, 0.096, 0.95, 8.9], "900 K": [0.0081, 0.081, 0.8, 7.3]}, "second": {"300 K": [0.0025, 0.025, null, null], "600 K": [null, null, null, null], "900 K": [null, null, null, null]}, "third": {"300 K": [0.0013, 0.013, 0.13, 0.71], "600 K": [0.00066, 0.0066, 0.063, 0.42], "900 K": [0.00042, 0.0042, 0.04, 0.3]}}, "fermi_level_above_the_conduction_band_bottom_eV": {"300 K": [-0.15, -0.09, -0.03, 0.05], "600 K": [-0.35, -0.23, -0.11, 0.03], "900 K": [-0.56, -0.38, -0.2, 0.0]}, "conductivity_mass_in_electron_masses": {"300 K": [5.5, 5.6, 5.7, 6.9], "600 K": [7.4, 7.4, 7.5, 8.5], "900 K": [9.2, 9.3, 9.4, 10]}, "seebeck_mass_in_electron_masses": {"300 K": [4.5, 4.5, 4.5, 3.9], "600 K": [3.4, 3.4, 3.3, 2.8], "900 K": [2.6, 2.6, 2.6, 2.2]}, "highest_power_factor_over_relaxation_time_1e10_W_per_m_K2_s": {"300 K": 5.9, "600 K": 7.4, "900 K": 7.1}, "doping_at_that_power_factor_per_cm3": {"300 K": 4e+20, "600 K": 6e+20, "900 K": 7e+20}, "seebeck_coefficient_at_that_power_factor_microvolt_per_K": {"300 K": -176, "600 K": -190, "900 K": -196}, "gap_of_these_bands_eV": 5.34}, "ground_state": {"method": "r²SCAN+rVV10", "program": "dft", "energy_above_hull_meV_per_atom": 162, "magnetic_order": "none"}, "notes_on_the_results": {"notes": ["The electrons are so heavy that they may hop rather than move in bands, which the calculation assumes.", "The bands are r²SCAN's, corrected by a fit to HSE06's own levels at 36 k-points. Near the edges the fit misses a point that is left out of it by about 1 meV, on average.", "The bands have a gap of 5.34 eV, against a gap of 4.44 eV in r²SCAN with spin–orbit coupling.", "Within 0.3 eV of their bottom, the conduction bands have minima at Γ (one valley) and at the zone-boundary point k = (0, 0, 0.5) (one valley, 0.04 eV higher). Here k is in the reciprocal axes of the conventional cell. Valleys with a barrier of under 15 meV between them count as one. Where two bands cross, the interpolation can make the crossing look like a valley.", "The sums count the calculated bands' states within 1.2 eV of the band edges, with BoltzTraP2's limit on the Fermi function's argument (fd._FD_XMAX) set to 60. For the second set, our script finds the mean squared velocity at each energy in bins of 0.005 meV, on up to eight randomly shifted k-meshes.", "BoltzTraP2 interpolated the bands from 531 k-points that symmetry leaves distinct, and misses further points near the edges by about 1 meV. The crystal's lattice planes lie up to 11.3 Å apart, so each k-point near a band edge was put on a line of 16 across the zone, at right angles to those planes. As a check, the sums were repeated with lines of half as many, and with a Fourier series that is smoother from one line to the next, each time with other random shifts. That changes the given tables of Seebeck coefficients and conductivities by 5% or less, with a coefficient's size taken as at least 86 μV/K and at most 500. Any that it changes by over 5%, or doesn't give, is null, as is an axis's coefficient wherever its conductivity is. So is any mass or power factor that rests on one, or itself changes by over 10%, or whose best doping isn't settled.", "The values without an axis are for grains of all orientations side by side. In so low a symmetry the axes are the conductivity's principal ones, which are found anew at each doping and temperature. It can conduct under 5% as well along the third as it does at best, so the coefficient there is of little use."]}, "run_times": {"this_property": ["r²SCAN single point (36 atoms, 20 k-points): 16 s on 4 vCPUs (AMD EPYC).", "r²SCAN single point (36 atoms, 84 k-points): 13 s on 16 vCPUs (AMD EPYC).", "r²SCAN single point with band energies, 2 runs (36 atoms, 20 k-points): 11 s (bands at 15 k-points) and 21 s (bands at 67 k-points) on 16 vCPUs (AMD EPYC).", "r²SCAN+SOC single point with band energies, 5 runs (36 atoms, 20 k-points): from 48 s (bands at 20 k-points) to 1.9 min (bands at 56 k-points) on 16 vCPUs (Intel Xeon), summing to 5.7 min.", "Gaussian-process model of a hybrid's correction to the bands, 3 runs: 1 to 2 s each on 4 vCPUs (Intel Xeon), summing to 4 s.", "HSE06+SOC single point with band energies, 2 runs (36 atoms, 8 k-points, light settings): 2.1 min (bands at 12 k-points) and 4.9 min (bands at 18 k-points) on 32 vCPUs (Intel Xeon).", "r²SCAN+SOC single point with band energies, 5 runs (36 atoms, 20 k-points): from 97 s to 2.5 min (both of those: bands at 82 k-points) on 16 vCPUs (Intel Xeon), summing to 10 min.", "BoltzTraP2, band interpolation and Boltzmann transport, 3 runs (36 atoms, 8 bands): from 11 s (295 irreducible k-points) to 18 s (531 irreducible k-points) on 4 vCPUs (AMD EPYC), summing to 45 s.", "BoltzTraP2, band interpolation and search for valleys (36 atoms, 8 bands, 126 irreducible k-points): 2 s on 4 vCPUs (AMD EPYC).", "Together these used 8.3 vCPU-hours."]}}